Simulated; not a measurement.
{"formula": "SrHPO3·H2O", "space_group": "P2_1/c", "property": "electric field gradients and quadrupole couplings", "method": {"name": "r²SCAN+rVV10", "program": "dft", "known_error": "In our tests on 74 crystals, 83 quadrupole couplings of various elements lay typically 10% from the measured ones, and within 25% four times in five, though small ones can be far off."}, "notes": ["The gradients are for atoms at rest. Vzz is the tensor's principal value of largest size. A coupling is the size of eQVzz/h, for the isotope's tabulated quadrupole moment Q (Stone, IAEA, INDC(NDS)-0833, 2021). A site's number counts its element's sites in the structure's order.", "Our tests had no ²H. Where water or a CH₃, NH₃ or NH₄ group turns, a measured coupling is an average, and can be far smaller.", "The remaining notes are on the crystal's structure and ground state.", "The gap in r²SCAN+rVV10 is typically 20 to 30% too narrow, by our tests."], "caution": "Some of these results are doubtful; see the notes after them.", "structure": {"cell": {"a": 7.387, "b": 7.031, "c": 8.178, "beta": 107.97}, "sites": [["Sr", "4e", 0.1284, 0.1464, 0.3414], ["H", "4e", 0.3052, 0.0476, 0.7242], ["H", "4e", 0.4001, 0.7453, 0.5005], ["H", "4e", 0.4942, 0.1233, 0.7022], ["P", "4e", 0.2302, 0.6599, 0.5069], ["O", "4e", 0.0725, 0.6891, 0.9564], ["O", "4e", 0.1818, -0.0017, 0.8716], ["O", "4e", 0.269, 0.5905, 0.6904], ["O", "4e", 0.3546, 0.1319, 0.6522]], "relaxed_in": "r²SCAN+rVV10", "starting_structure": "a measured one from the Crystallography Open Database"}, "values": {"sites": {"Sr": {"Vzz_1e21_V_per_m2": 5.7, "asymmetry": 0.95, "isotope": "87Sr", "quadrupole_coupling_size_MHz": 42.1, "highest_NQR_line_MHz": 6.47}, "H1": {"Vzz_1e21_V_per_m2": 3.37, "asymmetry": 0.12, "isotope": "2H", "quadrupole_coupling_size_MHz": 0.233, "highest_NQR_line_MHz": 0.182}, "H2": {"Vzz_1e21_V_per_m2": 1.71, "asymmetry": 0.01, "isotope": "2H", "quadrupole_coupling_size_MHz": 0.118, "highest_NQR_line_MHz": 0.089}, "H3": {"Vzz_1e21_V_per_m2": 3.15, "asymmetry": 0.12, "isotope": "2H", "quadrupole_coupling_size_MHz": 0.217, "highest_NQR_line_MHz": 0.17}, "P": {"Vzz_1e21_V_per_m2": 1.0, "asymmetry": 0.14}, "O1": {"Vzz_1e21_V_per_m2": 7.31, "asymmetry": 0.22, "Vzz_axis": "towards a neighbouring P", "isotope": "17O", "quadrupole_coupling_size_MHz": 4.53, "highest_NQR_line_MHz": 1.34}, "O2": {"Vzz_1e21_V_per_m2": 7.35, "asymmetry": 0.24, "Vzz_axis": "towards a neighbouring P", "isotope": "17O", "quadrupole_coupling_size_MHz": 4.55, "highest_NQR_line_MHz": 1.35}, "O3": {"Vzz_1e21_V_per_m2": 7.28, "asymmetry": 0.3, "Vzz_axis": "towards a neighbouring P", "isotope": "17O", "quadrupole_coupling_size_MHz": 4.5, "highest_NQR_line_MHz": 1.33}, "O4": {"Vzz_1e21_V_per_m2": -12.3, "asymmetry": 0.84, "Vzz_axis": "at 90° to the line to its nearest atom, an H", "isotope": "17O", "quadrupole_coupling_size_MHz": 7.6, "highest_NQR_line_MHz": 2.06}}}, "ground_state": {"method": "r²SCAN+rVV10", "program": "dft", "energy_above_hull_meV_per_atom": 28, "magnetic_order": "none"}, "notes_on_the_results": {"notes": ["By Löwdin's projections, O1's p orbital along the axis of Vzz holds 1.55 electrons, and the two across it 1.76 each on average; O2's p orbital along the axis of Vzz holds 1.56 electrons, and the two across it 1.77 each on average; O4's p orbital along the axis of Vzz holds 1.91 electrons, and the two across it 1.57 each on average. These counts move charge from anions to cations, so they compare only between sites with like neighbours, and to about 0.03 electron. In our tests such counts followed large changes of a gradient, but not always those of about 10%.", "Where the asymmetry is near 1, Vzz's sign and axis say little."]}, "run_times": {"this_property": ["r²SCAN+rVV10 single point with electric field gradients (36 atoms, 96 k-points): 15 s on 16 vCPUs (AMD EPYC).", "r²SCAN+rVV10 single point (36 atoms, 96 k-points): 23 s on 16 vCPUs (AMD EPYC).", "Together these used 10 vCPU-minutes."]}}